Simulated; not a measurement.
{"formula": "TiS2", "space_group": "P-3m1", "property": "refractive index and optical absorption", "method": {"name": "r²SCAN+rVV10 by independent particles, moved to HSE06's gap, without excitons, local fields, phonons or spin–orbit coupling", "program": "dft", "known_error": "In our tests on 54 crystals with direct gaps over 1.2 eV, it missed the refractive index measured below the gap by 3% on average, while Abbe numbers were about a quarter too high, and absorption near the edge was often only half the measured."}, "notes": ["Local fields would lower the index and the absorption most for light polarised perpendicular to its layers. In our tests on four layered semiconductors, that index less the one within the layers was 0.2 to 0.6 too high, so a large birefringence may be half the real one, and a small one many times too small or of the wrong sign."], "caution": "Some of these results are doubtful; see the notes after them.", "values": {"refractive_index_at_long_wavelengths": 3.74, "electronic_permittivity": 14.0, "refractive_index_at_589_nm": 4.4, "refractive_index_at_589_nm_by_polarisation": {"across c": 4.75, "along c": 3.62}, "birefringence_at_long_wavelengths": 0.906, "birefringence_at_589_nm": 1.138, "abbe_number": null, "onset_of_direct_absorption_at_1_per_μm_eV": 1.16, "onset_above_band_gap_eV": 0.54, "onset_of_direct_absorption_at_10_per_μm_eV": 1.25, "direct_absorption_at_589_nm_per_μm": 33, "efficiency_of_an_ideal_solar_cell_0.5_μm_thick_by_direct_absorption_percent": 13.0}, "measured": ["Measured: electronic permittivity 13.7 (in the basal plane, infrared reflectivity).", "Measured: refractive index 3.79 (at 589 nm, only one index listed).", "Measured: refractive index 3.7."], "structure": {"cell": {"a": 3.411, "c": 5.74}, "sites": [["Ti", "1a", 0, 0, 0], ["S", "2d", "1/3", "2/3", 0.2448]], "relaxed_in": "r²SCAN+rVV10", "starting_structure": "a measured one from the Crystallography Open Database"}, "ground_state": {"method": "r²SCAN+rVV10", "program": "dft", "energy_above_hull_meV_per_atom": 0, "magnetic_order": "none"}, "notes_on_the_results": {"notes": ["Every transition is moved up by 0.55 eV, which makes the least direct gap 1.16 eV, as in HSE06. The band gap in HSE06 is 0.62 eV, and without phonons nothing is absorbed between the two.", "The transition across r²SCAN+rVV10's least direct gap, at Γ, is allowed: its Kane energy 2|p|²/m is 2.0 eV, as a mean over polarisations (3.0 across c and 0.00 along c). Several states lie at each end, and the Kane energy is summed over those at one end.", "Some polarisation reaches 1 per μm at 1.16 eV, and at 1.44 eV all of them do, a spread of 0.28 eV. By axis, it is first reached at 1.16 eV across c and 1.44 eV along c.", "Up to 8 eV, the mean ε₂, smoothed, has peaks of 19 at 2.4 eV and 12 at 5.1 eV.", "Light of 589 nm lies above the direct gap, so the index there is the real part of a complex one, which we haven't tested and which can change fast with the wavelength. The mean index doesn't rise from 656 nm to 486, where it is 4.22 and 3.51, so it has no Abbe number.", "Sunlight (AM1.5G) offers 61.6 mA/cm² above the band gap of 0.62 eV, of which a film 500 nm thick on a mirror, with no reflection at its front, absorbs 42.0. With only the radiative loss of a perfect absorber with that gap, a film's efficiency would be 13.0%. That counts only direct absorption. With so indirect a gap a real film also absorbs with a phonon's help, as silicon does, and could be far more efficient.", "The onsets share the error of HSE06's gap. In our tests on 27 semiconductors to which it gave under 1 eV, HSE06 missed the measured gap by 0.2 eV on average.", "The remaining notes are on the crystal's structure and ground state.", "In r²SCAN+rVV10, a gap as narrow as this crystal's is often half the real one, or less."]}, "run_times": {"this_property": ["HSE06 single point with band energies (3 atoms, 288 k-points, bands at 3 k-points): 26 s on 16 vCPUs (AMD EPYC).", "HSE06 single point (3 atoms, 288 k-points): 30 s on 16 vCPUs (Intel Xeon).", "r²SCAN+rVV10 single point with independent-particle optics, 2 runs (3 atoms, 600 k-points): 9 s (1 k-point for the optics, 11 empty bands) and 51 s (18 empty bands) on 4 vCPUs (AMD EPYC).", "Together these used 19 vCPU-minutes."]}}